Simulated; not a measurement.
{"formula": "Li4SnOsO6", "space_group": "C2", "property": "magnetic ground state among collinear orders", "method": {"name": "r²SCAN", "program": "dft", "known_error": "On insulators without a U in our tests, it told rightly whether a magnet has a net moment or is an antiferromagnet in 124 of 135, missed measured ordered moments by 0.4 μB on average, and gave an order to 9 of 22 that really have none. Its competing phases and elements may have used any of our builds. Put on one zero, their energies agreed within 0.13 meV per atom in nine of ten, but about one magnetic run in fifty ended in another state."}, "notes": ["The moments are spins alone, and a site's is that within a sphere whose radius is about 0.4 of its atom's shortest bond. That holds only a third to three quarters of a 4d or 5d ion's spin.", "A label such as O1 counts that element's sites, in the structure's order."], "caution": "Some of these results are doubtful; see the notes after them.", "structure": {"cell": {"a": 5.286, "b": 9.094, "c": 5.136, "beta": 109.83}, "sites": [["Li", "2a", 0, 0, 0], ["Li", "2a", 0, 0.3166, 0], ["Li", "2a", 0, 0.6858, 0], ["Li", "2b", 0, 0.1657, 0.5], ["Sn", "2b", 0, 0.4978, 0.5], ["Os", "2b", 0, 0.8325, 0.5], ["O", "4c", 0.2291, 0.6682, 0.7358], ["O", "4c", 0.2459, 0.8375, 0.2659], ["O", "4c", 0.2448, 0.986, 0.7308]], "relaxed_in": "r²SCAN", "starting_structure": "a calculated one from the Open Quantum Materials Database"}, "values": {"magnetic_order": "ferromagnetic", "kind_of_order_is_decided_in_this_method": false, "net_moment_μB_per_formula_unit": 2.0, "magnetisation_T": 0.2, "site_moments_μB": {"Os": 0.99, "O1": [0.11, 0.02], "O2": [0.07, 0.02], "O3": [0.12, 0.07]}, "list_of_orders_from_another_structure_or_filling": [{"order": "spins opposed in all of the Os–Os pairs at 5.12 Å, none at 5.27 Å and all at 5.99 Å", "energy_meV_per_magnetic_atom": -2.1}, {"order": "parallel spins", "energy_meV_per_magnetic_atom": 0}, {"order": "spins opposed in half of the Os–Os pairs at 5.12 Å, 1/3 at 5.27 Å and half at 5.99 Å", "energy_meV_per_magnetic_atom": 2.5}, {"order": "spins opposed in none of the Os–Os pairs at 5.12 Å, 2/3 at 5.27 Å and all at 5.99 Å", "energy_meV_per_magnetic_atom": 12.6}]}, "ground_state": {"method": "r²SCAN", "program": "dft", "energy_above_hull_meV_per_atom": 67}, "notes_on_the_results": {"notes": ["By their coarse meshes of k-points, the list's energies can be several meV off.", "The runs in the list of orders had another structure, spin state or filling of the orbitals than the ground state, so their energies don't measure the coupling of its spins.", "The magnetic order is undecided, since an order that lay near or below parallel spins in rougher runs has no final run on this structure. The values are for the lowest that has one.", "This is the lowest state found from eight collinear starts. The list's distances and energies, per Os, are from rougher runs with fewer k-points, on the structure to which parallel spins first relaxed. With the two compared states relaxed and with the full k-points, the best other state (spins opposed in half of the pairs at 5.12 Å, 1/3 at 5.27 Å and half at 5.99 Å) lies 3.5 meV per Os higher. The list leaves out further states, from +15.2 up. In the list, the state at 0 is a metal.", "Parallel spins gain 63 meV per Os by a distortion that changes the crystal's symmetry, to which an opposed order led.", "A distortion to a lower symmetry shifts atoms by up to 0.05 Å, which is averaged out in the structure that is given. Before that averaging, Os has 6 O at 1.98 to 2.09 Å.", "Another order, which lay 2.1 meV per Os below parallel spins in the rougher runs, has no final run on this state's structure. So their lead may be smaller.", "A further run with spin–orbit coupling isn't counted, since we couldn't show that it has the same state of the electrons.", "Without a U, the gap in r²SCAN of a compound with moments on an open d shell can be several times too narrow.", "The ground state leaves out spin–orbit coupling, which is strong on Os, and can change or remove the moments, and with them the order and any gap.", "By the formula's charges, its Os has four 5d electrons, and in an octahedron spin–orbit coupling usually leaves such an ion with no moment (J = 0). So the real crystal may well have no moments on Os, and no order of them. In our tests K₂OsBr₆ and Ba₂YIrO₆ kept their moments even with the coupling, though both are really non-magnetic (Warzanowski et al., doi:10.1103/PhysRevB.108.125120, 2023; and Hammerath et al., arXiv:1707.06027, 2017).", "The bands are those of the cell of 48 atoms that gives the energy. It is made of copies or near copies of a smaller one, of 12 atoms, but a fresh run in that ended 4.4 meV per atom higher, with a gap of 0.25 eV on its own k-mesh. Such a difference can come from another state of the electrons, from a slight distortion that is lost, or from the k-mesh.", "A further start on the same structure and k-points, with the DFT code's light search for a lower state, ended at the same energy, as far as two builds can be compared. That search tries few states, and is no full test of this one's stability, so there may be a lower one, with other bands."]}}